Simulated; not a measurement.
{"formula": "NbS4I", "space_group": "C2/c", "property": "band gap", "method": {"name": "HSE06, without phonons or spin–orbit coupling, but for the values that name the coupling", "program": "dft", "known_error": "In our tests HSE06 closed several narrow gaps, of up to 0.3 eV, and an optical one of 0.75 eV. A zero can also be false where the real crystal has a lower symmetry."}, "notes": ["The calculation keeps the crystal's symmetry, so it could miss a gap that needs orbitals or charges to order, or atoms to pair."], "caution": "The crystal's structure or ground state is in some doubt; see the notes after the results.", "structure": {"cell": {"a": 9.622, "b": 10.948, "c": 6.24, "beta": 109.51}, "sites": [["Nb", "4e", 0, 0.0004, 0.25], ["S", "8f", 0.0412, 0.1753, 0.5221], ["S", "8f", 0.1753, 0.1118, 0.0904], ["I", "4e", 0, 0.4863, 0.25]], "relaxed_in": "r²SCAN+rVV10", "starting_structure": "a calculated one from the Open Quantum Materials Database"}, "values": {"band_gap_eV": 0.0, "band_gap_with_spin_orbit_eV": 0.0}, "ground_state": {"method": "r²SCAN+rVV10", "program": "dft", "energy_above_hull_meV_per_atom": 16, "band_gap_eV": 0.0, "band_gap_with_spin_orbit_eV": 0.0, "magnetic_order": "none"}, "notes_on_the_results": {"notes": ["The valence and conduction bands overlap, by at least 0.11 eV.", "When HSE06 is made self-consistent with spin–orbit coupling, any gap is still under 0.05 eV.", "The remaining notes are on the crystal's structure and ground state.", "The ground state's bands, in r²SCAN+rVV10, touch or overlap only slightly, and that functional can close a real gap."]}, "run_times": {"this_property": ["HSE06 single point with band energies (12 atoms, 75 k-points, bands at 8 k-points): 46 s on 16 vCPUs (Intel Xeon).", "HSE06 single point (12 atoms, 75 k-points): 70 s on 16 vCPUs (Intel Xeon).", "HSE06+SOC single point with band energies (12 atoms, 75 k-points, bands at 3 k-points): 1.7 min on 32 vCPUs (AMD EPYC).", "Together these used 84 vCPU-minutes."]}}